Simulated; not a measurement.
{"formula": "Mn5Rh6Sb", "space_group": "Immm", "property": "relaxed structure and formation energy", "method": {"name": "r²SCAN", "program": "dft", "known_error": "On magnetic metals in our tests, it missed measured formation enthalpies by 0.08 eV per atom and volumes by 2% on average. Its competing phases and elements may have used any of our builds. Put on one zero, their energies agreed within 0.13 meV per atom in nine of ten, but about one magnetic run in fifty ended in another state."}, "notes": ["A learned potential took the relaxation's first steps, and DFT finished it. No distortion of lower symmetry was looked for, except any that an order of spins or orbitals brings, so the crystal may be unstable against one.", "The values with spin–orbit coupling rest on a further run, with no atom moved and the spins started along c. All the others leave it out.", "The hull is built from a list of measured and predicted phases of these elements, in the same method. Most of those were relaxed by a learned potential and then loosely by DFT, which in a few left the potential's cell as it was.", "In our tests the cohesive energies of 22 transition metals missed by 0.4 eV per atom on average, and a compound carries its elements' errors in proportion.", "The states at the Fermi level are averaged over about 0.1 eV.", "A label such as Mn1 counts that element's sites, in the structure's order.", "The formation energy is relative to antiferromagnetic δ-Mn (lower in r²SCAN than its usual form), fcc Rh and rhombohedral Sb.", "Our list of phases has no other structure of this formula, so none was compared.", "r²SCAN can give a metal moments that are too large, or that the real one lacks, and can choose the wrong order.", "r²SCAN's large moments on Mn made several metals' volumes over 5% too large in our tests."], "structure": {"cell": {"a": 4.337, "b": 6.128, "c": 13.035}, "sites": [["Mn", "2a", 0, 0, 0], ["Mn", "4i", 0, 0, 0.329], ["Mn", "4j", 0.5, 0, 0.1671], ["Rh", "4h", 0, 0.2518, 0.5], ["Rh", "8l", 0, 0.2492, 0.1668], ["Sb", "2d", 0.5, 0, 0.5]], "relaxed_in": "r²SCAN", "before_relaxation": {"source": "a calculated one from the Alexandria database", "space_group": "Immm", "cell": {"a": 4.359, "b": 6.148, "c": 13.1}, "sites": [["Mn", "2a", 0, 0, 0], ["Mn", "4i", 0, 0, 0.3297], ["Mn", "4j", 0.5, 0, 0.1673], ["Rh", "4h", 0, 0.2543, 0.5], ["Rh", "8l", 0, 0.248, 0.1678], ["Sb", "2d", 0.5, 0, 0.5]]}}, "values": {"formation_energy_eV_per_atom": -0.502, "energy_above_hull_meV_per_atom": 0, "cohesive_energy_eV_per_atom": 4.78, "band_gap_eV": 0.0, "states_at_fermi_level_per_eV_per_atom": 0.49, "unenhanced_sommerfeld_coefficient_mJ_per_K2_per_mol_of_atoms": 1.16, "density_g_per_cm3": 9.72, "volume_Å3_per_atom": 14.44, "magnetic_order": "ferromagnetic", "kind_of_order_is_decided_in_this_method": true, "net_moment_μB_per_formula_unit": 22.46, "formation_energy_with_spin_orbit_eV_per_atom": -0.498, "band_gap_with_spin_orbit_eV": 0.0, "states_at_fermi_level_with_spin_orbit_per_eV_per_atom": 0.49, "dimensions_of_bonding": 3, "is_polar": false, "nearest_neighbours_Å": {"Mn–Rh": 2.61, "Rh–Sb": 2.66}, "neighbours": {"Mn1": "8 Rh (4 at 2.65 and 4 at 2.66 Å), 2 Sb at 3.06 Å and 4 Mn at 3.07 Å", "Mn2": "8 Rh (2 at 2.61, 4 at 2.66 and 2 at 2.71 Å), 4 Mn (2 at 3.03 and 2 at 3.06 Å) and 2 Sb at 3.11 Å", "Mn3": "8 Rh (6 at 2.65 and 2 at 2.66 Å) and 6 Mn (2 at 3.03, 2 at 3.06 and 2 at 3.07 Å)", "Rh1": "6 Mn (2 at 2.65, 2 at 2.66 and 2 at 2.71 Å), 2 Sb at 2.66 Å and 6 Rh (1 at 3.04, 4 at 3.07 and 1 at 3.09 Å)", "Rh2": "7 Mn (1 at 2.61, 3 at 2.65 and 3 at 2.66 Å), 1 Sb at 2.66 Å and 6 Rh (1 at 3.05 and 5 at 3.07 Å)", "Sb": "8 Rh at 2.66 Å and 6 Mn (2 at 3.06 and 4 at 3.11 Å)"}, "lowest_mixture_of_other_formulas": [{"formula": "Mn3Rh4Sb", "space_group": "I4/mmm", "share_of_atoms": 0.667, "formation_energy_eV_per_atom": -0.53, "structure_is_by_analogy": true}, {"formula": "MnRh", "space_group": "Pm-3m", "share_of_atoms": 0.333, "formation_energy_eV_per_atom": -0.42, "structure_is_from": "the Materials Project"}], "energy_above_that_mixture_meV_per_atom": -9}, "notes_on_the_results": {"notes": ["The relaxed crystal is itself among the listed phases, one built by analogy with a form of Rh₆Zn₅Sb."]}, "run_times": {"relaxation_and_ground_state": ["The learned potential PET-OMat, first guess at the structure, which DFT may not use (12 atoms): 11 s on 4 vCPUs (AMD EPYC).", "r²SCAN single point, 8 runs (12 atoms, spin-polarised): from 16 s (48 k-points) to 39 s (243 k-points, light settings) on 4 vCPUs (AMD EPYC), summing to 4.0 min.", "r²SCAN single point, 23 runs (spin-polarised): from 11 s (12 atoms, 320 k-points, light settings) to 69 s (24 atoms, 216 k-points, light settings) on 16 vCPUs, summing to 12 min.", "r²SCAN relaxation, 3 runs (spin-polarised): from 18 s (12 atoms, 240 k-points, 5 steps) to 96 s (24 atoms, 120 k-points, 5 steps) on 16 vCPUs, summing to 3.0 min.", "r²SCAN single point with band energies (12 atoms, 540 k-points, bands at 220 k-points, spin-polarised): 38 s on 16 vCPUs (AMD EPYC).", "r²SCAN single point with density of states (12 atoms, 135 k-points, 1,080-point k-mesh for the density of states, spin-polarised): 29 s on 16 vCPUs (AMD EPYC).", "r²SCAN+SOC single point with density of states (12 atoms, 135 k-points, 1,080-point k-mesh for the density of states): 89 s on 16 vCPUs (Intel Xeon).", "Together these used 4.9 vCPU-hours."]}}